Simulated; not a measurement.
{"formula": "CaPdSn2", "space_group": "Cmcm", "property": "surface energy and work function", "of": {"face": "(0 1 0)", "termination": "Ca, with 2 Sn at 0.82 Å beneath it as cut"}, "method": {"name": "r²SCAN on a slab", "program": "dft", "known_error": "In our r²SCAN tests, work functions were 0.2 eV too low on average and up to 0.7 (37 faces of 16 crystals), and five elements' mean surface energies within 21% of measurement; compounds' are untested."}, "notes": ["The surface stress is rough: in our test on one face of a metal, it went from 0.8 to 1.9 N/m with the mesh and the thickness.", "The cut breaks 24.2 Ca–Sn (3.59 Å), 6.1 Ca–Pd (3.07 Å) and 6.1 Sn–Sn (3.26 Å) bonds per nm², for the two new faces together.", "The slab is bare and stoichiometric. A learned potential (PET-OMat) chose its cut and starting positions, from which r²SCAN relaxed it. A reconstruction may have been missed, and no other thickness was tried.", "The values leave out spin–orbit coupling."], "values": {"surface_energy_J_per_m2": 0.62, "work_function_eV": 3.0, "tensile_surface_stress_averaged_over_directions_N_per_m": 0.4, "outer_atoms_move_out_from_slab_middle_A": {"Ca": -0.25}}, "structure": {"cell": {"a": 4.441, "b": 11.258, "c": 7.439}, "sites": [["Ca", "4c", 0, 0.0693, 0.25], ["Pd", "4c", 0, 0.797, 0.25], ["Sn", "8f", 0, 0.3582, 0.0453]], "relaxed_in": "r²SCAN", "starting_structure": "a calculated one from the Materials Project", "slab": {"atoms": 24, "thickness_A": 16.9, "surface_cell": {"a": 4.44, "b": 7.44, "gamma": 90.0}}}, "ground_state": {"method": "r²SCAN", "program": "dft", "energy_above_hull_meV_per_atom": 0, "magnetic_order": "none"}, "run_times": {"this_property": ["The learned potential PET-OMat, first guess at the structure, which DFT may not use (8 atoms): 12 s on 4 vCPUs (AMD EPYC).", "The learned potential PET-OMat, screening and relaxations of candidate slabs, 3 runs (at most 112 atoms): from 32 s (1 face) to 2.6 min (14 faces) on 16 vCPUs (AMD EPYC), summing to 3.8 min.", "r²SCAN relaxation in a fixed cell, 3 runs (cell with vacuum): from 23 s (16 atoms, 81 k-points, 4 steps) to 66 s (40 atoms, 20 k-points, 6 steps) on 16 vCPUs (AMD EPYC), summing to 2.1 min.", "r²SCAN single point, 6 runs: from 17 s (8 atoms, 1,521 k-points) to 42 s (40 atoms, 40 k-points, cell with vacuum) on 16 vCPUs (AMD EPYC), summing to 2.7 min.", "Together these used 2.3 vCPU-hours.", "These runs were for 3 cuts of its faces together."]}}